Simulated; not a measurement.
{"material": "amorphous Al₆₉Hf₂₅Si₆ oxide", "family": "amorphous high-κ oxides", "design": {"base": "Al", "second": "Si", "second_percent": 6, "third": "Hf", "third_percent": 25, "fourth": null, "fourth_percent": 0, "nitrogen": 0}, "nominal_atomic_percent": {"Al": 25.99, "Hf": 9.42, "O": 62.34, "Si": 2.26}, "method": "One cell of this glass, which learned potentials quenched from the melt and DFT then relaxed. One cell's values scatter about the glass's. Springs kept the hot anions from pairing. So fast a quench leaves more disorder than a real glass has, and the composition may really crystallise or unmix. VASP then calculated the cells in r²SCAN+rVV10 at one k-point, without spin. A cell counts as relaxed if no force is over 0.15 eV/Å. A learned potential proposes how the ions follow a strain or a field, and directions in which it slides are pinned. That can leave one cell's modulus a fifth too high. The moduli are Voigt's averages, an upper bound. Neighbours are counted within 1.32 times the cation's usual distance to its three nearest anions, and their means are over the cations. The mean bond length averages each kind of bond's median. The formation energy is from the elements' crystals and molecules, whose runs had their own cutoff and k-meshes, with no correction. The electrons' responses are plain r²SCAN's. The spectrum is of independent electrons on a finer mesh, with the empty bands raised by HSE06's shift. Tauc's line is fitted where α is 30,000 to 200,000 per cm, and no gap is given where it ends well below the cells' lowest transitions. The index is at 633 nm, from ε∞ in a finite field, with that spectrum's dispersion.", "check_against_measurements": {"summary": "Against measurements on dense films and bulk glasses of oxides and oxynitrides, this method's mean error, and its root-mean-square error in a change, were: density 1% low and 5% (45 cases); Young's modulus 18% low and 21% (29 cases); index 1% high and 3% (34 cases); dielectric constant κ 3% low and 37% (76 cases); Tauc gap 13% low and 23% (31 cases, and 1 with no value). Over amorphous materials of all sorts, they were 1% high and 2% for 50 bond lengths, and 1% high and 13% for 53 coordination numbers. No formation energy or thermal conductivity was compared.", "properties": {"density": {"bar": "met", "least_change_taken_as_resolved": "12%"}, "Young's modulus": {"bar": "missed, with an error in a change of 21% (23% among films), against a bar of 11% and 64% for predicting no change", "least_change_taken_as_resolved": "26%"}, "refractive index": {"bar": "missed, with an error in a change of 4.1% among films, against a bar of 3.5% and 19% for predicting no change", "least_change_taken_as_resolved": "7%"}, "dielectric constant κ": {"bar": "missed, with an error in a change of 37% (45% among films), against a bar of 15% and 90% for predicting no change", "least_change_taken_as_resolved": "57%"}, "Tauc gap": {"bar": "missed, with an error in a change of 23%, against a bar of 9% and 39% for predicting no change", "least_change_taken_as_resolved": "26%"}, "mean bond length": {"bar": "missed, with an error in a change of 2.7% among films, against a bar of 2% and 22% for predicting no change", "least_change_taken_as_resolved": "4%"}, "mean coordination number": {"bar": "missed, with an error in a change of 13% (15% among films), against a bar of 10% and 69% for predicting no change", "least_change_taken_as_resolved": "17%"}}}, "atoms_in_the_cell": {"Al": 26, "Hf": 9, "O": 61, "Si": 2}, "density_g_per_cm3": 5.089, "youngs_modulus_gpa": 169.971, "mean_coordination": 5.189, "mean_bond_length_angstrom": 1.903, "formation_energy_ev_per_atom": -3.357, "static_dielectric_constant": 10.974, "refractive_index": 1.792, "tauc_gap_ev": 5.983, "bulk_modulus_gpa": 120.92, "shear_modulus_gpa": 67.144, "electronic_dielectric_constant": 3.151, "hse06_gap_between_levels_at_gamma_ev": 5.587, "failures": [], "structure_from_the_learned_potential": {"cubic_cell_side_angstrom": 10.312, "positions_angstrom": {"Al": [[4.744, 5.176, 8.422], [0.683, 6.369, 6.083], [8.919, 7.938, 1.685], [9.71, 0.024, 0.843], [1.257, 6.184, 1.313], [0.509, 2.147, 9.826], [7.13, 6.587, 9.676], [5.312, 0.709, 7.254], [1.898, 6.095, 8.361], [1.207, 8.013, 3.413], [6.228, 8.064, 2.177], [4.212, 6.591, 0.83], [6.442, 3.993, 6.469], [2.744, 9.25, 0.772], [7.687, 1.176, 9.16], [7.015, 7.434, 4.934], [1.778, 1.459, 2.651], [4.722, 8.048, 8.789], [6.132, 1.784, 4.964], [3.365, 3.659, 0.882], [0.379, 9.018, 6.611], [10.122, 7.696, 9.076], [3.221, 4.583, 6.165], [7.648, 8.892, 7.557], [4.742, 3.45, 3.338], [2.788, 2.862, 8.561]], "Hf": [[8.921, 4.566, 8.392], [3.742, 6.731, 4.214], [8.703, 9.778, 4.198], [6.708, 1.138, 2.026], [1.179, 1.592, 5.784], [1.55, 4.207, 3.736], [6.393, 3.554, 10.227], [9.102, 4.359, 1.585], [4.056, 10.136, 3.83]], "O": [[5.594, 9.644, 2.497], [7.525, 1.055, 4.111], [3.675, 6.697, 8.38], [0.297, 5.271, 7.478], [7.713, 2.85, 8.818], [2.949, 5.41, 0.91], [5.119, 1.672, 3.352], [2.852, 2.947, 2.543], [7.285, 7.68, 0.838], [10.312, 5.134, 4.941], [6.31, 1.289, 0.038], [9.345, 0.936, 9.684], [2.416, 0.853, 4.371], [10.086, 8.952, 2.872], [2.73, 4.511, 7.93], [6.659, 4.913, 8.189], [1.028, 6.513, 9.84], [9.992, 0.143, 5.581], [1.858, 7.977, 1.594], [9.378, 8.938, 7.861], [7.748, 5.052, 0.215], [7.763, 5.999, 5.429], [6.916, 0.133, 7.96], [2.962, 0.167, 2.02], [4.185, 8.286, 0.191], [2.227, 2.725, 10.21], [7.696, 8.818, 5.773], [3.69, 4.678, 4.145], [8.348, 3.829, 6.297], [7.684, 2.814, 1.48], [8.275, 10.201, 1.912], [6.462, 7.848, 8.441], [4.904, 6.893, 2.426], [0.602, 1.22, 1.278], [2.218, 9.951, 9.535], [0.771, 4.367, 1.895], [8.733, 6.58, 8.841], [0.568, 2.359, 3.884], [4.464, 3.605, 9.404], [6.037, 3.561, 4.631], [5.309, 7.538, 5.005], [5.429, 5.968, 10.037], [1.755, 6.279, 3.258], [0.335, 7.894, 5.166], [9.756, 8.681, 0.243], [5.068, 3.712, 1.6], [6.051, 2.25, 6.72], [1.066, 7.588, 7.594], [9.929, 3.699, 9.924], [7.636, 7.975, 3.331], [1.151, 2.108, 8.0], [5.129, 0.299, 5.51], [1.835, 10.089, 6.858], [4.858, 4.822, 6.639], [2.195, 3.302, 5.624], [2.83, 8.523, 4.079], [3.67, 1.428, 7.885], [4.284, 9.486, 7.886], [9.708, 6.385, 1.727], [2.453, 6.134, 5.809], [8.457, 4.303, 3.47]], "Si": [[2.85, 10.296, 8.112], [8.709, 4.762, 4.967]]}}, "structure_relaxed_by_dft": {"cubic_cell_side_angstrom": 10.291, "positions_angstrom": {"Al": [[4.73, 5.169, 8.403], [0.671, 6.358, 6.068], [8.897, 7.913, 1.686], [9.697, 0.016, 0.858], [1.259, 6.162, 1.305], [0.513, 2.126, 9.814], [7.118, 6.574, 9.645], [5.305, 0.714, 7.252], [1.885, 6.077, 8.338], [1.197, 7.991, 3.392], [6.211, 8.042, 2.164], [4.206, 6.572, 0.826], [6.427, 3.997, 6.453], [2.755, 9.234, 0.776], [7.669, 1.177, 9.154], [6.988, 7.44, 4.923], [1.794, 1.445, 2.659], [4.71, 8.043, 8.766], [6.119, 1.784, 4.962], [3.36, 3.638, 0.889], [0.367, 9.005, 6.59], [10.1, 7.685, 9.057], [3.213, 4.573, 6.149], [7.636, 8.878, 7.542], [4.721, 3.439, 3.336], [2.783, 2.857, 8.553]], "Hf": [[8.901, 4.551, 8.375], [3.73, 6.721, 4.211], [8.682, 9.766, 4.171], [6.68, 1.145, 2.027], [1.172, 1.581, 5.767], [1.544, 4.199, 3.736], [6.376, 3.563, 10.208], [9.097, 4.338, 1.562], [4.068, 10.086, 3.845]], "O": [[5.583, 9.621, 2.485], [7.505, 1.063, 4.099], [3.663, 6.689, 8.374], [0.301, 5.254, 7.46], [7.703, 2.848, 8.799], [2.949, 5.389, 0.908], [5.096, 1.665, 3.361], [2.861, 2.939, 2.552], [7.27, 7.659, 0.828], [10.284, 5.127, 4.926], [6.278, 1.298, 0.035], [9.324, 0.937, 9.683], [2.434, 0.85, 4.374], [10.071, 8.941, 2.853], [2.728, 4.502, 7.917], [6.651, 4.916, 8.166], [1.015, 6.49, 9.819], [9.967, 0.142, 5.56], [1.872, 7.952, 1.584], [9.36, 8.939, 7.853], [7.752, 5.048, 0.196], [7.716, 5.985, 5.395], [6.897, 0.132, 7.958], [2.979, 0.166, 2.024], [4.198, 8.271, 0.194], [2.227, 2.702, 10.202], [7.692, 8.806, 5.761], [3.682, 4.667, 4.149], [8.33, 3.826, 6.283], [7.679, 2.806, 1.464], [8.251, 10.187, 1.913], [6.443, 7.831, 8.416], [4.893, 6.865, 2.423], [0.612, 1.209, 1.289], [2.211, 9.924, 9.521], [0.782, 4.346, 1.887], [8.712, 6.576, 8.802], [0.564, 2.34, 3.875], [4.448, 3.593, 9.378], [6.025, 3.559, 4.622], [5.281, 7.616, 4.967], [5.425, 5.93, 10.023], [1.756, 6.259, 3.251], [0.325, 7.876, 5.146], [9.73, 8.658, 0.245], [5.063, 3.692, 1.598], [6.033, 2.257, 6.716], [1.054, 7.574, 7.575], [9.921, 3.684, 9.905], [7.62, 7.958, 3.317], [1.152, 2.087, 7.996], [5.132, 0.297, 5.513], [1.829, 10.062, 6.835], [4.847, 4.835, 6.618], [2.182, 3.297, 5.619], [2.805, 8.503, 4.07], [3.659, 1.432, 7.863], [4.27, 9.472, 7.865], [9.699, 6.367, 1.736], [2.438, 6.121, 5.799], [8.442, 4.289, 3.448]], "Si": [[2.834, 10.279, 8.093], [8.682, 4.753, 4.945]]}}, "run_times": ["melt and quench on the learned potential PET-MAD-S 1.6 (with VASP's single points, to correct its pressure), 6 runs (98 to 101 atoms): 7,484 to 10,276 s each on 4 vCPUs (AMD EPYC).", "r²SCAN+rVV10 relaxation in VASP, 6 runs (98 to 101 atoms): 191 to 364 s each on 16 vCPUs (AMD EPYC, Intel Xeon).", "r²SCAN response to a field in VASP, 4 runs (98 to 101 atoms): 1,026 to 1,222 s each on 16 vCPUs (AMD EPYC).", "r²SCAN+rVV10 force constants in VASP, 4 runs (98 to 101 atoms): 420 to 683 s each on 16 vCPUs (AMD EPYC, Intel Xeon).", "r²SCAN+rVV10 elastic constants in VASP, 6 runs (98 to 101 atoms): 625 to 1,049 s each on 16 vCPUs (AMD EPYC, Intel Xeon).", "HSE06 levels in VASP, 4 runs (98 to 101 atoms): 89 to 199 s each on 16 vCPUs (AMD EPYC, Intel Xeon).", "r²SCAN optical spectrum in VASP, 4 runs (98 to 101 atoms): 449 to 706 s each on 16 vCPUs (AMD EPYC, Intel Xeon)."]}